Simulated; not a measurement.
{"formula": "BaPd(IO3)4", "space_group": "P1", "property": "an insulator's quasiparticle gap, with spin–orbit coupling", "method": {"name": "G₀W₀ with spin–orbit coupling, starting from the crystal as relaxed in r²SCAN", "program": "dft", "run_in": "G₀W₀ with spin–orbit coupling", "as_run": ["G₀W₀ from r²SCAN, by the DFT code, on the structure that r²SCAN relaxed in the DFT code, with the screening's full dependence on frequency and without phonons. Each band edge is then moved as spin–orbit coupling moves it in r²SCAN."], "by_quantity": ["band gap, least direct gap: G₀W₀ from r²SCAN, plus r²SCAN's shift by spin–orbit coupling"], "in_general": "One step of many-body perturbation theory corrects the band edges, usually r²SCAN's. With elements beyond Ni, each then moves as spin–orbit coupling moves it in r²SCAN. Excitons and phonons are left out. On 23 heavy-atom crystals it missed measured gaps by 0.2 eV on average and 0.9 at worst, mostly too wide. Beyond those, CsF's was 0.8 too narrow. Copper's filled d levels make gaps about 1 eV too narrow, probably partly because our basis is incomplete. The DFT code calculates the quasiparticle levels, and r²SCAN's with and without the coupling. Our own scripts extrapolate the first in plane waves and k-points, interpolate them onto the crystal's denser bands, and add the coupling's effect.", "caveats": ["No parameter was fitted to measurement, but r²SCAN is G₀W₀'s usual start here because it came nearest to measured gaps in tests, which may have included this crystal."]}, "notes": ["G₀W₀ from r²SCAN, by the DFT code, on the structure that r²SCAN relaxed in the DFT code, with the screening's full dependence on frequency and without phonons. Each band edge is then moved as spin–orbit coupling moves it in r²SCAN."], "caution": "Some of these results are doubtful; see the notes after them.", "structure": {"cell": {"a": 5.835, "b": 7.374, "c": 8.109, "alpha": 105.35, "beta": 94.36, "gamma": 112.66}, "sites": [["Ba", "1a", 0.0008, 0.0003, 0.0003], ["Pd", "1a", 0.2191, 0.9977, 0.4747], ["I", "1a", 0.3011, 0.6928, 0.6898], ["I", "1a", 0.3075, 0.6432, 0.1739], ["I", "1a", 0.6111, 0.3441, 0.848], ["I", "1a", 0.6823, 0.308, 0.3425], ["O", "1a", 0.0326, 0.3955, 0.0943], ["O", "1a", 0.0801, 0.7809, 0.5928], ["O", "1a", 0.111, 0.7894, 0.2356], ["O", "1a", 0.1692, 0.697, 0.8862], ["O", "1a", 0.2919, 0.2109, 0.7066], ["O", "1a", 0.3401, 0.2131, 0.3528], ["O", "1a", 0.424, 0.6436, 0.3865], ["O", "1a", 0.483, 0.3109, 0.0417], ["O", "1a", 0.5765, 0.9396, 0.774], ["O", "1a", 0.6306, 0.6018, 0.8781], ["O", "1a", 0.688, 0.0639, 0.2283], ["O", "1a", 0.8121, 0.3393, 0.5637]], "relaxed_in": "r²SCAN", "starting_structure": "a measured one from the Crystallography Open Database"}, "values": {"band_gap_by_G₀W₀_plus_r²SCAN's_shift_by_spin–orbit_coupling_in_eV": 4.08, "least_direct_gap_by_G₀W₀_plus_r²SCAN's_shift_by_spin–orbit_coupling_in_eV": 4.11, "excess_of_the_least_direct_gap_over_the_band_gap_by_G₀W₀_plus_r²SCAN's_shift_by_spin–orbit_coupling_in_eV": 0.03}, "notes_on_the_results": {"notes": ["Band gap in G₀W₀, with spin–orbit coupling: 4.08 eV, indirect, from the zone-boundary point k = (0, 0, 0.5) to a point near k = (0.12, 0.29, −0.33). The least direct gap is 4.11 eV, at a point near k = (0.12, 0.29, −0.33). Other k-points, in another valley or along a flat band, lie so near an edge in energy that whether the gap is direct is too close to tell. Taken at face value, the valence band is 0.01 eV lower at the zone-boundary point k = (0, 0.5, −0.5) than at the zone-boundary point k = (0, 0, 0.5), and the conduction band is 0.03 eV higher at the zone-boundary point k = (0.5, 0, −0.5) than at a point near k = (0.12, 0.29, −0.33). Here k is in the reciprocal axes of the conventional cell. Without the coupling the band gap is 4.14 eV. The steps and the error that follow are of that gap.", "In r²SCAN, G₀W₀'s two edge states lie 2.35 eV apart. With bare exact exchange in place of r²SCAN's exchange and correlation they would lie 12.7 eV apart, so screening takes back 8.5 eV. The quasiparticles' weights Z are 0.74 at the top and 0.76 at the bottom.", "Convergence: 18 k-points, with the screening and the empty bands cut off at 100 eV, give an unconverged 4.12 eV. Extrapolating the mesh, from 8 and 18 points, changes that by −0.01 eV. Extrapolating the basis, by runs with harder PAW files and cutoffs of up to 260 eV on a coarser mesh, and by a remainder that is fitted to higher cutoffs in small cells, changes it by +0.03 eV. An edge lies between the mesh's points, where the correction is interpolated. The numerical error is about ±0.07 eV, mostly from the basis."], "on_the_method": {"caveats": ["An edge lies between the mesh's points, where the correction is interpolated. The numerical error is about ±0.07 eV, mostly from the basis."], "uncertainty_of_the_calculation": {"band gap": "0.07 eV"}}}, "run_times": {"this_calculation": ["G₀W₀@r²SCAN quasiparticle energies with their ground state, 3 runs (18 atoms): from 35 s (4 k-points, 775 bands, 100 eV screening cutoff) to 78 s (4 k-points, 827 bands, 105 eV screening cutoff) on 4 vCPUs (Intel Xeon), summing to 3.0 min.", "G₀W₀@r²SCAN quasiparticle energies with their ground state, 2 runs (18 atoms): 36 s (18 k-points, 775 bands, 100 eV screening cutoff) and 38 s (4 k-points, 1,548 bands, 165 eV screening cutoff) on 16 vCPUs (AMD EPYC).", "G₀W₀@r²SCAN quasiparticle energies with their ground state (18 atoms, 4 k-points, 2,980 bands, 260 eV screening cutoff): 2.5 min on 60 vCPUs (AMD EPYC).", "r²SCAN single point with band energies, 2 runs (18 atoms, 36 k-points): 27 s (bands at 11 k-points) and 28 s (bands at 3 k-points) on 4 vCPUs (Intel Xeon).", "r²SCAN+SOC single point with band energies (18 atoms, 36 k-points, with a search for the band edges over many further k-points): 29 s on 16 vCPUs (AMD EPYC).", "Together these used 3.2 vCPU-hours."]}}